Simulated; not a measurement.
{"series": "Si(CH3)2(OC(CH3)(CHC(CH3)(O)))*, on the clean faces of conductors", "what_changes": "the face", "about": "These values are gathered from the members' own records, and the series may have further members that aren't given here. A pair of members is compared in the methods that have both. The methods disagree on it if two put it in opposite orders, each by more than any stated margin, and it's otherwise too close to tell if one is within that margin. Signs are counted likewise. A percentage is null where the mean size is within the margin. Agreement between methods doesn't show that they're right.", "quantities": [{"quantity": "the energy of 7 CH4(g) + 2 H2O(g) + SiH4(g) → Si(CH3)2(OC(CH3)(CHC(CH3)(O)))* + 11.5 H2(g), in eV", "methods_and_checks": ["Plane-wave PAW DFT. rev-vdW-DF2 made the structures and vibrations, from starts that learned potentials proposed, and r²SCAN+rVV10, optB88-vdW and RPBE are single points on those structures. optB88-vdW is close kin to rev-vdW-DF2, so their agreement shows little, and RPBE has no dispersion, so it binds large fragments too weakly. A star marks what is adsorbed. Each fragment is alone in its cell on a clean face, where a film that grows is crowded and rough. Energies are electronic, with no zero-point energy unless they say so. Against 9 binding energies of H, O and small molecules on Ru, Rh and Ir, derived from measurements, the mean absolute error was 0.33 eV (29% of the mean size) in rev-vdW-DF2, 0.49 (43%) in r²SCAN+rVV10, 0.33 (29%) in optB88-vdW and 0.29 (25%) in RPBE. In rev-vdW-DF2, all of them were too strong. RPBE's error is mostly that of NH₃ and two alkanes, which it binds too weakly or not at all. In rev-vdW-DF2, 7 differences between them of over 0.2 eV (0.61 on average) were 25% off, and 100% had the right sign. So rev-vdW-DF2 missed our pass mark (0.2 eV and 25%, with differences under 50% off and 85% right in sign). Trends between faces are barely tested. No measured case had a halogen, a precursor or a large ligand, or was on Mo or a compound."], "members": [{"member": "Co(0001)", "note": "It changes the cell's moment by -1.7 μB in rev-vdW-DF2, but by +0.3 in r²SCAN+rVV10, so their magnetic states may differ.", "rev-vdW-DF2": 3.37, "r²SCAN+rVV10": 3.77, "optB88-vdW": 3.23, "RPBE": 7.17}, {"member": "Cu(111)", "rev-vdW-DF2": 4.44, "r²SCAN+rVV10": 4.73, "optB88-vdW": 4.17, "RPBE": 7.43}, {"member": "Ir(111)", "rev-vdW-DF2": 2.49, "r²SCAN+rVV10": 2.65, "optB88-vdW": 2.34, "RPBE": 6.11}, {"member": "Mo(110)", "rev-vdW-DF2": 1.79, "r²SCAN+rVV10": 2.16, "optB88-vdW": 1.75, "RPBE": 5.54}, {"member": "Ni(111)", "rev-vdW-DF2": 3.16, "r²SCAN+rVV10": 3.48, "optB88-vdW": 3.04, "RPBE": 6.96}, {"member": "Pt(111)", "rev-vdW-DF2": 2.6, "r²SCAN+rVV10": 2.72, "optB88-vdW": 2.4, "RPBE": 6.18}, {"member": "Ru(0001)", "rev-vdW-DF2": 2.46, "r²SCAN+rVV10": 2.66, "optB88-vdW": 2.46, "RPBE": 6.41}], "agreement": {"margin": 0.05, "all methods but RPBE": {"on_each_member's_sign": {"agree": 7, "disagree": 0}, "on_each_pair's_order": {"agree": 19, "disagree": 1, "too_close_to_tell": 1}}, "all methods": {"on_each_member's_sign": {"agree": 7, "disagree": 0}, "on_each_pair's_order": {"agree": 19, "disagree": 1, "too_close_to_tell": 1}}, "r²SCAN+rVV10 against rev-vdW-DF2": {"on_each_member's_sign": {"agree": 7, "disagree": 0}, "on_each_pair's_order": {"agree": 20, "disagree": 0, "too_close_to_tell": 1}, "mean_difference": 0.266, "mean_absolute_difference_as_percent_of_the_mean_size": 9.2, "mean_absolute_difference_in_changes_between_members_as_percent_of_their_mean_size": 13.2}, "optB88-vdW against rev-vdW-DF2": {"on_each_member's_sign": {"agree": 7, "disagree": 0}, "on_each_pair's_order": {"agree": 19, "disagree": 1, "too_close_to_tell": 1}, "mean_difference": -0.131, "mean_absolute_difference_as_percent_of_the_mean_size": 4.5, "mean_absolute_difference_in_changes_between_members_as_percent_of_their_mean_size": 11.1}, "RPBE against rev-vdW-DF2": {"on_each_member's_sign": {"agree": 7, "disagree": 0}, "on_each_pair's_order": {"agree": 19, "disagree": 1, "too_close_to_tell": 1}, "mean_difference": 3.64, "mean_absolute_difference_as_percent_of_the_mean_size": 125.5, "mean_absolute_difference_in_changes_between_members_as_percent_of_their_mean_size": 33.5}}}]}